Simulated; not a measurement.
{"formula": "LaSiP3", "space_group": "Pna2_1", "property": "spin–orbit splittings at the band edges", "method": {"name": "r²SCAN with spin–orbit coupling", "program": "dft", "known_error": "In our tests on 11 semiconductors with no atom heavier than tellurium, r²SCAN's split-off energies were typically 5% under the measured ones (in Carrier and Wei, arXiv:cond-mat/0403409), while its gaps are usually too narrow, and its spin splittings have had only one test against measurement (Sakano et al., arXiv:1205.3005)."}, "notes": ["The bands, and so the gap, were made self-consistent with spin–orbit coupling, with no atom moved.", "Coordinates of k are in the reciprocal axes of the conventional cell."], "values": {"r²SCAN_gap_without_the_coupling_eV": 0.7, "r²SCAN_gap_with_the_coupling_eV": 0.7, "valence_top_at": "near k = (0.37, 0, 0)", "conduction_bottom_at": "near k = (0.48, 0, 0)", "valence_spin_splitting_meV": 1, "conduction_spin_splitting_meV": 1}, "structure": {"cell": {"a": 5.991, "b": 25.537, "c": 5.79}, "sites": [["La", "4a", 0.0253, 0.0899, 0.001], ["La", "4a", 0.0263, 0.4004, 0.5], ["Si", "4a", 0.0519, 0.794, 0.0803], ["Si", "4a", 0.1181, 0.2905, 0.0771], ["P", "4a", 0.0188, 0.3712, 0.9983], ["P", "4a", 0.025, 0.7877, 0.4675], ["P", "4a", 0.0297, 0.1244, 0.4989], ["P", "4a", 0.096, 0.2824, 0.4649], ["P", "4a", 0.1794, 0.5025, 0.2], ["P", "4a", 0.1809, 0.5023, 0.8071]], "relaxed_in": "r²SCAN", "starting_structure": "a calculated one from the Alexandria database"}, "ground_state": {"method": "r²SCAN", "program": "dft", "energy_above_hull_meV_per_atom": 0, "magnetic_order": "none"}, "notes_on_the_results": {"notes": ["Without the coupling, neither edge is a threefold level that lies clear of the other bands, so no split-off energy is given.", "Spins at the valence edge: the band's two branches lie within 1 meV of each other. The edge lies 0.131 Å⁻¹ from the zone-boundary point k = (0.5, 0, 0), where time reversal makes them meet, and 20 meV higher than the band there. That is more than the splitting, so the edge has been moved by something else, and no linear coefficient describes it.", "Spins at the conduction edge: the band's two branches lie within 1 meV of each other. The edge lies 0.022 Å⁻¹ from the zone-boundary point k = (0.5, 0, 0), where time reversal makes them meet, and 4.9 meV lower than the band there. That is more than the splitting, so the edge has been moved by something else, and no linear coefficient describes it.", "The remaining notes are on the crystal's structure and ground state.", "At its size, the gap in r²SCAN is typically 20 to 40% too narrow, by our tests, and can be under half the real one."]}, "run_times": {"this_property": ["r²SCAN+SOC single point with band energies (40 atoms, 24 k-points, with a search for the band edges over many further k-points): 8.1 min on 16 vCPUs (AMD EPYC)."]}}